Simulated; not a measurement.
{"formula": "Ti6PdZn", "space_group": "Pm-3", "property": "magnetic ordering temperature, exchange couplings and magnons", "method": {"name": "r²SCAN linear response, with a classical Monte Carlo", "program": "The DFT code and UppASD 6.0.2"}, "notes": ["The spins are turned slightly, with all the electrons free to relax, and the energy is mapped on E = −Σ J e·e over pairs of unit vectors, so a positive J favours parallel spins.", "The model leaves out anisotropy, which can hold a collinear order against a small gain.", "The Curie–Weiss temperature is much rougher than an ordering temperature, and can have the wrong sign where couplings compete.", "A coupling's neighbours are the number of such pairs that an atom of its first site has, on average."], "caution": "Some of these results are doubtful; see the notes after them.", "structure": {"cell": {"a": 5.05}, "sites": [["Ti", "6f", 0.2526, 0, 0.5], ["Pd", "1a", 0, 0, 0], ["Zn", "1b", 0.5, 0.5, 0.5]], "relaxed_in": "r²SCAN", "starting_structure": "a calculated one from the Open Quantum Materials Database"}, "values": {"neel_temperature_K": null, "mean_field_temperature_K": null, "curie_weiss_temperature_K": 174, "model_keeps_the_order": false, "magnon_bandwidth_meV": null, "mean_spins_with_what_they_induce_μB": {"Ti": 0.58}, "chief_couplings": [{"pair": "Ti–Ti", "distance_Å": 2.5, "neighbours": 1, "spins": "parallel", "J_meV": 14.8}, {"pair": "Ti–Ti", "distance_Å": 2.55, "neighbours": 1, "spins": "opposed", "J_meV": 5.4}, {"pair": "Ti–Ti", "distance_Å": 3.09, "neighbours": 8, "spins": "half opposed", "J_meV": {"from": -0.2, "to": 0.8}}, {"pair": "Ti–Ti", "distance_Å": 4.71, "neighbours": 8, "spins": "half opposed", "J_meV": {"from": 0.6, "to": 1.0}}, {"pair": "Ti–Ti", "distance_Å": 4.74, "neighbours": 6, "spins": "33% opposed", "J_meV": 1.4}, {"pair": "Ti–Ti", "distance_Å": 4.74, "neighbours": 2, "spins": "opposed", "J_meV": 0.7}, {"pair": "Ti–Ti", "distance_Å": 5.05, "neighbours": 2, "spins": "opposed", "J_meV": -5.2}, {"pair": "Ti–Ti", "distance_Å": 5.05, "neighbours": 4, "spins": "opposed", "J_meV": 0.4}, {"pair": "Ti–Ti", "distance_Å": 5.66, "neighbours": 4, "spins": "parallel", "J_meV": {"from": 0.8, "to": 1.9}}]}, "ground_state": {"method": "r²SCAN", "program": "dft", "energy_above_hull_meV_per_atom": 10, "magnetic_order": "antiferromagnetic"}, "notes_on_the_results": {"notes": ["With all its spins parallel, the crystal lies 6.2 meV per spin above this order in r²SCAN, which is far more than in the model. So its spins don't follow the model, and none of these values can be relied on.", "In this calculation it is a metal.", "All of one atom's couplings add up to: Ti +32.5 meV. In such a sum each counts as positive where it favours this order. The model fades them out between 12 and 24 Å, and each sum is of the faded ones, though the chief couplings are given whole. Couplings that aren't listed change these sums markedly. Pairs that the crystal's symmetry relates have different couplings in this order, which no Heisenberg model on a rigid lattice would give. One cause may be that the order strains the cell, so that the pairs' lengths differ from those listed by up to 0.04 Å. The couplings are therefore averaged, and then add up to: Ti +26.5 meV. In the model, parallel spins lie 9.3 meV per spin below this order, with the structure held.", "Cooled in UppASD, the model ends in another collinear order, 9.3 meV per spin below this order. That gain is 41.2% of the cooled state's energy. In that state the Ti–Ti pairs at 2.55 Å that are opposed in this order have a mean cosine of +1.00, and the Ti–Ti pairs at 5.05 Å that are opposed in this order have a mean cosine of +1.00. That is for the averaged couplings. With those that were calculated, a small turn lowers this order's energy markedly, so a canted state or another order may lie lower.", "In a classical Monte Carlo (UppASD) the cooled state orders at 140 K, against 174 K in mean field. Since that state isn't the collinear order that was calculated, neither of its temperatures is given as a value. Couplings from small turns may not hold so far from the calculated order, so they suggest only that turning some spins would lower it. Moments this small change their size as they turn, which the model leaves out, so the temperatures may be wrong by a factor of two or more.", "The response is on a k-mesh of 343 points, with a smearing of 0.1 eV.", "A metal's distant couplings converge slowly. In our test on 142 metals of up to 16 atoms, by the force theorem, a k-mesh 1.5 times as fine, with the couplings faded out by 36 Å, changed the mean-field temperature by a median 1%. It changed those stiffnesses and magnon speeds that we would give as values by a median 3%, and one in ten by over 14%, and it reversed the order's stability against small turns in 9 of the metals.", "The remaining notes are on the crystal's structure and ground state.", "DFT often gives a metal weak moments that the real one lacks, so this one's may not be real.", "In its magnetic order, a distortion strains the crystal by up to 0.3% and shifts atoms by up to 0.02 Å, which is averaged out in the structure that is given."]}, "run_times": {"this_property": ["r²SCAN single point (16 atoms, 4×4×4 k-mesh, spin-polarised, light settings): 12 s on 4 vCPUs (AMD EPYC).", "r²SCAN single point with exchange couplings (16 atoms, 7×7×7 k-mesh, spin-polarised): 32 min on 16 vCPUs (Intel Xeon).", "UppASD, classical Heisenberg Monte Carlo temperature scan with the model's ground state (12 spins and 16,308 couplings per cell, supercells of some thousands of spins): 11 min on 4 vCPUs (AMD EPYC).", "Together these used 9.3 vCPU-hours."]}}